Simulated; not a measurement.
{"formula": "Li2B10H10", "space_group": "P6_422", "property": "electronic permittivity and Born charges", "method": {"name": "HSE06 perturbation theory, with the ions held, on the structure from r²SCAN", "program": "dft", "known_error": "In our tests of HSE06 on 19 crystals without moments, the electronic permittivity was typically 2% from the measured one, and at worst 35% too low."}, "notes": ["The indices and the reflectance, at normal incidence, hold well below the gap and above the vibrations, and the polarisability is by Clausius and Mossotti's relation. A single permittivity is a mean over directions, and the single index and the reflectance follow from the mean electronic permittivity. The principal indices are listed lowest first, and the birefringence is their spread.", "Tensors have x along a and y in the plane of a and b, and a Born tensor is that of the atom at its site's listed position, with a row for each direction of the field. An element's sites are numbered in the structure's order.", "The structure's stability wasn't tested in HSE06.", "The remaining notes are on the crystal's structure and ground state.", "The gap in r²SCAN is typically 20 to 30% too narrow, by our tests."], "structure": {"cell": {"a": 7.033, "c": 14.694}, "sites": [["Li", "6f", 0.5, 0, 0.2446], ["B", "6i", 0.3486, 0.6972, 0], ["B", "12k", 0.1215, 0.4902, 0.2517], ["B", "12k", 0.1245, 0.3925, 0.3668], ["H", "6i", 0.2504, 0.5008, 0], ["H", "12k", 0.0886, 0.2711, 0.6033], ["H", "12k", 0.1931, 0.4626, 0.1823]], "relaxed_in": "r²SCAN", "starting_structure": "a measured one, of the deuterated compound, from the Crystallography Open Database"}, "values": {"electronic_permittivity": 2.78, "refractive_index": 1.67, "principal_refractive_indices": [1.657, 1.657, 1.684], "birefringence": 0.027, "reflectance_below_the_gap": 0.062, "electronic_polarisability_Å3_per_formula_unit": 18.6, "electronic_permittivity_tensor": [[2.75, 0, 0], [0, 2.75, 0], [0, 0, 2.84]], "born_charges_e": [{"site": "Li", "mean": 1.16, "tensor": [[0.75, 0.43, 0], [0.41, 1.36, 0], [0, 0, 1.35]]}, {"site": "B1", "mean": -0.09, "tensor": [[-0.23, 0, 0.12], [0, 0.1, 0], [0.11, 0, -0.15]]}, {"site": "B2", "mean": -0.03, "tensor": [[-0.11, -0.02, -0.08], [-0.05, -0.1, 0.02], [-0.24, 0.05, 0.11]]}, {"site": "B3", "mean": 0.0, "tensor": [[0.07, -0.26, 0.15], [-0.18, -0.01, -0.04], [0.08, -0.1, -0.05]]}, {"site": "H1", "mean": -0.19, "tensor": [[-0.05, 0, 0.03], [0, -0.42, 0], [0.03, 0, -0.09]]}, {"site": "H2", "mean": -0.21, "tensor": [[-0.36, -0.21, -0.15], [-0.11, -0.12, -0.04], [-0.14, -0.08, -0.16]]}, {"site": "H3", "mean": -0.2, "tensor": [[-0.09, 0.04, 0.09], [0.03, -0.05, 0.01], [0.13, -0.05, -0.45]]}]}, "ground_state": {"method": "r²SCAN", "program": "dft", "energy_above_hull_meV_per_atom": 63, "magnetic_order": "none"}, "run_times": {"this_property": ["HSE06 single point (66 atoms, 4 k-points): 11 s on 16 vCPUs (AMD EPYC).", "HSE06 DFPT permittivity and Born charges with their ground state (66 atoms, 4 k-points, further k-points of its own for the field's response): 39 s on 16 vCPUs (AMD EPYC).", "Together these used 13 vCPU-minutes."]}}